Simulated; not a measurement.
{"formula": "ZnV2O6", "space_group": "C2/m", "property": "phonon spectrum", "method": {"name": "harmonic phonons by finite displacements in r²SCAN", "program": "The DFT code for the forces and phonopy 4.13 for the interpolation, with our own scripts for the force constants and sums", "known_error": "In our tests of r²SCAN on insulators without moments, the highest optical frequency at Γ, without any longitudinal shift, was typically 1.3% from the measured one (91 crystals) and the entropy at 298 K 1.2% (62), with nine in ten within about 6 and 4%, but one soft polar mode was 30% too low."}, "notes": ["The force constants are from frozen waves at 6 distinct wavevectors, on a superlattice that is at least 6 Å across.", "The LO–TO splitting is from Born charges and ε∞ found by perturbation theory with r²SCAN.", "The optical frequencies at Γ are without the shift of the longitudinal modes.", "The sums over the modes are given whether or not the crystal survives to each temperature, and leave out anharmonicity and thermal expansion.", "An instability between the calculated wavevectors could be missed, as could a weak one to a uniform strain.", "The Debye temperature is that of a Debye spectrum with the same mean frequency, and can lie far from the usual one, which rests on the sound waves.", "The dispersion's lines are in the reciprocal axes of the conventional cell, and run from Γ up to the wave that doubles the primitive cell. A point with * is interpolated, which is least sure for the lowest branches, and can make a real mode imaginary. At ζ = 0 the longitudinal modes have their shift for that direction. On a superlattice under 10 Å across, a low mode with * can be off by half or more, as one was in our test of HfVGe. Here the interpolation may well make the lowest modes too soft.", "Wavevectors q are in the reciprocal axes of the conventional cell.", "The remaining notes are on the crystal's structure and ground state.", "A measured crystal that otherwise matches it is reported with a distortion to a lower symmetry, which the calculated one lacks.", "In our tests on thirteen oxides of pentavalent V, the gap in r²SCAN was from 13% narrower than the measured one to 30% wider, and more often wider."], "caution": "Some of these results are doubtful; see the notes after them.", "structure": {"cell": {"a": 9.264, "b": 3.478, "c": 6.633, "beta": 110.33}, "sites": [["Zn", "2a", 0, 0, 0], ["V", "4i", 0.1959, 0, 0.6607], ["O", "4i", 0.0379, 0, 0.7276], ["O", "4i", 0.3058, 0, 0.4324], ["O", "4i", 0.3458, 0, 0.8887]], "relaxed_in": "r²SCAN", "starting_structure": "a calculated one from the Alexandria database"}, "values": {"has_imaginary_modes": false, "highest_frequency_cm-1": 987, "optical_frequencies_at_gamma_cm-1": [74, 130, 150, 173, 180, 216, 271, 284, 286, 293, 304, 314, 348, 374, 395, 435, 523, 523, 535, 732, 806, 824, 881, 950], "highest_longitudinal_frequency_at_gamma_cm-1": 987, "frequencies_at_zone_boundary_cm-1": {"q = (0, 0, 1/2)": [34, 62, 73, 100, 123, 141, 168, 187, 222, 269, 273, 276, 309, 309, 318, 338, 365, 399, 457, 523, 525, 573, 732, 784, 858, 942, 963], "q = (1, 0, 1/2)": [59, 96, 124, 124, 142, 154, 166, 171, 220, 238, 263, 276, 282, 304, 310, 344, 362, 402, 464, 520, 520, 554, 732, 866, 879, 924, 971], "q = (1, 0, 0)": [63, 68, 98, 105, 131, 165, 175, 186, 230, 236, 242, 259, 301, 312, 344, 348, 362, 429, 464, 518, 519, 523, 732, 830, 854, 953, 985], "q = (1/2, 1/2, 1/2)": [95, 111, 122, 129, 157, 172, 191, 194, 226, 245, 247, 302, 342, 360, 364, 383, 423, 432, 457, 492, 499, 757, 784, 817, 873, 909, 909], "q = (1/2, 1/2, 0)": [96, 106, 122, 124, 153, 169, 174, 197, 226, 249, 251, 317, 349, 356, 364, 405, 423, 429, 431, 494, 501, 762, 763, 857, 862, 893, 915]}, "dispersion_cm-1": {"(ζ, 0, 0)": {"ζ = 0": [0, 0, 0, 74, 150, 162, 173, 216, 229, 271, 284, 286, 293, 304, 314, 348, 390, 395, 435, 523, 523, 536, 732, 806, 878, 950, 983], "ζ = 1/2*": [19, 57, 76, 77, 139, 156, 179, 207, 224, 253, 256, 272, 299, 309, 335, 350, 375, 425, 437, 521, 522, 526, 732, 815, 873, 950, 985], "ζ = 1": [63, 68, 98, 105, 131, 165, 175, 186, 230, 236, 242, 259, 301, 312, 344, 348, 362, 429, 464, 518, 519, 523, 732, 830, 854, 953, 985]}, "(0, ζ, 0)": {"ζ = 0": [0, 0, 0, 84, 130, 150, 173, 180, 216, 271, 284, 293, 304, 311, 331, 348, 374, 395, 435, 523, 535, 732, 806, 824, 853, 881, 950], "ζ = 1/2*": [96, 107, 118, 157, 160, 160, 171, 205, 208, 227, 260, 327, 345, 347, 371, 399, 422, 430, 439, 488, 507, 753, 789, 821, 873, 907, 908], "ζ = 1": [63, 68, 98, 105, 131, 165, 175, 186, 230, 236, 242, 259, 301, 312, 344, 348, 362, 429, 464, 518, 519, 523, 732, 830, 854, 953, 985]}, "(0, 0, ζ)": {"ζ = 0": [0, 0, 0, 74, 150, 154, 173, 188, 216, 271, 286, 291, 293, 304, 314, 348, 375, 411, 435, 523, 523, 571, 732, 806, 837, 950, 956], "ζ = 1/4*": [21, 42, 68, 73, 134, 151, 171, 188, 218, 268, 281, 281, 307, 310, 317, 334, 372, 403, 449, 523, 524, 572, 732, 793, 850, 945, 960], "ζ = 1/2": [34, 62, 73, 100, 123, 141, 168, 187, 222, 269, 273, 276, 309, 309, 318, 338, 365, 399, 457, 523, 525, 573, 732, 784, 858, 942, 963]}}, "density_of_states": {"bin_width_cm-1": 50, "percent_of_modes": [1, 7, 10, 10, 9, 7, 10, 9, 6, 7, 3, 1, 0, 1, 2, 4, 3, 5, 5, 1]}, "mean_frequency_cm-1": 398, "mean_frequency_by_element_cm-1": {"Zn": 144, "V": 381, "O": 446}, "debye_temperature_of_the_mean_frequency_K": 763, "widest_gap_cm-1": 0, "zero_point_energy_meV_per_atom": 74.0, "vibrational_free_energy_meV_per_atom": {"50 K": 74, "100 K": 72, "200 K": 63, "298 K": 47, "600 K": -37, "1000 K": -202}, "vibrational_entropy_J_per_K_mol_atoms": {"50 K": 1.3, "100 K": 4.8, "200 K": 12.5, "298 K": 19.0, "600 K": 33.5, "1000 K": 45.4}, "isochoric_heat_capacity_J_per_K_mol_atoms": {"50 K": 2.9, "100 K": 7.7, "200 K": 14.5, "298 K": 18.2, "600 K": 22.6, "1000 K": 24.0}, "isochoric_specific_heat_at_298_K_J_per_g_K": 0.621, "mean_on_site_force_constant_N_per_m": {"Zn": 119, "V": 632, "O": 251}, "rms_displacement_along_one_axis_at_298_K_Å": null, "rms_displacement_along_one_axis_at_0_K_Å": null, "rms_displacement_by_axis_at_298_K_Å": null}, "measured": ["Measured: highest zone-centre phonon 914 cm⁻¹ (powder, Raman)."], "ground_state": {"method": "r²SCAN", "program": "dft", "energy_above_hull_meV_per_atom": 5, "magnetic_order": "none"}, "notes_on_the_results": {"notes": ["No mode is imaginary at the wavevectors that were calculated. Between them the interpolation dips to 15i cm⁻¹ in a few modes, which is probably its own error. Calculated directly at q = (1/3, 0, 0), where it gave 11i, the lowest mode is 26 cm⁻¹.", "The zone's boundary is listed only where a wave doubles the cell. The softest mode there has 37% of its kinetic energy on V, 32% on O and 32% on Zn.", "The spectrum has no gap wider than 6 cm⁻¹.", "The displacements are unsettled and may be far off, and the sums at 50 to 200 K are less sure than the rest, since they rest on the longest waves, which the interpolation makes too soft."]}, "run_times": {"this_property": ["r²SCAN single point, 82 runs: from 15 s (9 atoms, 168 k-points) to 33 s (18 atoms, 84 k-points) on 4 vCPUs (AMD EPYC), summing to 35 min.", "r²SCAN single point, 9 runs (54 atoms, 28 k-points): 18 to 28 s each on 16 vCPUs (AMD EPYC), summing to 3.8 min.", "r²SCAN DFPT permittivity and Born charges with their ground state (9 atoms, 144 k-points, further k-points of its own for the field's response): 10 s on 16 vCPUs (AMD EPYC).", "phonopy, phonon spectrum and thermal properties from given force constants (9 atoms): 4 s on 4 vCPUs (AMD EPYC).", "phonopy, phonon density of states from given force constants (9 atoms): 2 s on 4 vCPUs (AMD EPYC).", "phonopy, phonon dispersion from given force constants (9 atoms): 2 s on 4 vCPUs (AMD EPYC).", "Together these used 3.4 vCPU-hours."]}}